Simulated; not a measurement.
{"formula": "MoN", "space_group": "P6_3/mmc", "property": "dilute substitutional solute", "of": {"solute": "Co"}, "method": {"name": "r²SCAN supercell, relaxed in a fixed cell and corrected for its strain", "program": "dft", "known_error": "In pure non-magnetic metals, plain r²SCAN missed 22 measured heats of solution by 0.13 eV on average and up to 0.5, 32 changes of volume by 0.6 Å³ and up to 3.8, with transition metals' the worst, and 18 bindings with a vacancy by 0.07 eV and up to 0.2, and all three heats at saturation were 0.3 to 0.7 eV too high; no compound was checked."}, "notes": ["One atom of Co took the place of one of Mo or N in a supercell of 96 atoms that repeats every 9.9 Å, and the atoms were relaxed in the fixed cell. Each of three unlike sites was calculated.", "No site between the atoms was calculated. Each relaxation kept its starting symmetry, so a lower form with less would have been missed. Zero-point motion and the entropy of vibrations are left out.", "An element's sites are numbered in the order in which the structure lists them."], "caution": "The crystal's structure or ground state is in some doubt; see the notes after the results.", "values": {"replaces": "Mo", "site": ["Mo", "2a", 0, 0, 0], "heat_of_solution_from_its_element_eV": 0.65, "chemical_potential_of_the_replaced_atom_for_that_heat_from_its_element_eV": 0.0, "heat_of_solution_at_saturation_eV": 0.65, "change_of_volume_Å3_per_solute_atom": -1.6, "solute_moment_μB": 2.0}, "structure": {"cell": {"a": 2.846, "c": 11.392}, "sites": [["Mo", "2a", 0, 0, 0], ["Mo", "2b", 0, 0, 0.25], ["N", "4f", "1/3", "2/3", 0.1302]], "relaxed_in": "r²SCAN", "starting_structure": "a calculated one from the Materials Project"}, "ground_state": {"method": "r²SCAN", "program": "dft", "energy_above_hull_meV_per_atom": 47, "magnetic_order": "none"}, "notes_on_the_results": {"notes": ["Its heat of solution on Mo1 is 0.65 eV, counted from ferromagnetic fcc Co (space group Fm-3m, lower in r²SCAN than its usual form). That is for the growth of the host that favours the solute most, with a chemical potential, counted from the element at 0 K, of 0.00 eV for Mo, in equilibrium with solid Mo₅N₆ (structure by analogy). It would be 1.58 eV on Mo2 and 2.56 eV on N, in the growth that favours each. None of the compounds of Co that were calculated would form first in that growth, so the heat at saturation is the same. The higher that is, the less dissolves. The host lies 47 meV per atom above its competing phases, which set the chemical potentials. Its own atoms' are on average that much higher, and one element's may be several times that, which would shift the heats. r²SCAN puts the magnetic metal Co too low in energy beside many of its compounds, so a heat that is counted from it may be some tenths of an eV too high, above all where the solute loses its moment.", "Relaxing moves the nearest atoms: 6 N by under 0.01 Å on average. By the cell's stress and the host's bulk modulus, each atom of Co would shrink the crystal by 1.6 Å³, or 16% of a mean atom's volume. The Co has a moment of 1.97 μB. A real solute's may fluctuate or be screened, which this calculation can't show, and its size and heat depend on it.", "The remaining notes are on the crystal's structure and ground state.", "Another structure of this formula, a measured one (COD 1532798) in space group P6_3mc, lies 14 meV per atom below the crystal."]}, "run_times": {"this_property": ["Choice of a supercell: 2 s on 16 vCPUs (Intel Xeon).", "r²SCAN single point, 3 runs (8 atoms, 2,160 k-points): 9 to 11 s each on 4 vCPUs (AMD EPYC), summing to 30 s.", "r²SCAN single point, 6 runs (96 atoms): from 61 s (3×3×3 k-mesh, spin-polarised) to 4.6 min (180 k-points, spin-polarised) on 16 vCPUs (AMD EPYC), summing to 15 min.", "r²SCAN relaxation in a fixed cell, 8 runs (96 atoms, 3×3×3 k-mesh): from 35 s (4 steps) to 3.0 min (spin-polarised, 6 steps) on 16 vCPUs, summing to 12 min.", "Together these used 7.1 vCPU-hours.", "Its runs, timed or not, include those on the perfect crystal, but not any shared ones behind its elements' energies and its competing phases."]}}